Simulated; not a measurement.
{"title": "A matched pair for the selective deposition of As-doped Si: AsH₃, with no inhibitor, on bare Si and on HfO₂", "precursor": "AsH₃ [arsine]", "series": ["Selective deposition: each precursor, with no inhibitor, on two surfaces. The first is bare Si(100), with buckled dimers (p(2×2)), and the second is amorphous HfO₂ with 6.7 OH per nm²", "Selective deposition: AsH₃ [arsine], with no inhibitor, on two surfaces. The first is bare Si(100), with buckled dimers (p(2×2)), and the second is each member in turn"], "method": "Plane-wave PAW DFT, on periodic slabs. Learned potentials quenched any glass and proposed the poses and paths, and r²SCAN+rVV10 refined the lowest, so it gives the structures, bond lengths and charges. The other functionals' energies are single points on those structures, with hybrids only where the slab has a gap. A lower pose or path may exist, and only a few sorts of first reaction were searched.", "known_errors": "Such calculations failed our test of whether they predict a measured selectivity. A kinetic rule, which we fixed beforehand, turned their energies into a call of growth on one surface, on the other, or with no selectivity. It was right for 22 of 50 published cases (44%), where always saying “no selectivity” is right for 25. Of the 25 selective cases it got 6 and had 3 backwards, and it called 9 of the other 25 selective. Where all the functionals agreed it was right for 19 of 38. On 24 further cases it got 11, as does that same guess. This tests the slabs, the energies and that rule together, and says nothing of any one energy's accuracy. The simpler comparisons of rates that are given here weren't tested themselves, and neither they nor the methods' agreement should be read as a forecast of whether or where a film grows. Each surface is one small, ideal patch, which is taken to stay as it is. A rate is that of the most reactive site that was found, however scarce, so a face with few such sites can seem as reactive as one with many. Steps, grain boundaries, dirt, later reactions, the precursor's decomposition in the gas and the growth of nuclei are left out, so a ratio of first steps' rates isn't a film's selectivity. This method's transition states missed our check against measurements: r²SCAN+rVV10 put 18 of 19, mostly of small molecules on silicon and metals, lower against the gas than experiments do, and was off by 0.38 eV on average (76% of their mean size, or 3.7 decades in a rate at 250 °C), and rev-vdW-DF2 by 0.30 eV (59%). A second check judged r²SCAN+rVV10's mean errors by pass marks that we fixed beforehand. Its measurements are mostly of small molecules, and its desorptions mostly of weakly bound ones, near 200 K. The 55 free-energy barriers to desorption from metals were 22% off, mostly too high, which passes, but is no better than guessing one value for all (rev-vdW-DF2 was 30% off, mostly too low, and misses). Without Au and Ag r²SCAN+rVV10's error is 32%, which would miss. The 31 on bare oxides and graphite were 18% off, which passes (rev-vdW-DF2 was 29% off, and misses). The 20 prefactors of desorption were 1.5 decades off, mostly too high, which only just passes, but is no better than guessing one value for all. The 16 free-energy barriers to a first reaction on metals were 26% off, mostly too low, which misses (rev-vdW-DF2 was 26% off, mostly too low, and misses). The 14 free-energy barriers to a layer's decomposition on metals were 51% off, mostly too high, which misses, and is no better than guessing one value for all (rev-vdW-DF2 was 50% off, and misses). The worst was four times too high, in a perfect layer that left its fragments no free site, and 3 more layers gave no value. The 10 chances that a precursor reacts at a collision were 4.2 decades off, too high in 8, which misses, and is no better than guessing one value for all (rev-vdW-DF2 was 4.0 decades off, too high in 8, and misses). About half of those references are our estimates from the dose that saturates a face, whereas the calculation is for its best site. The 12 chances that H₂ or CH₄ reacts at a collision with a metal were 1.6 decades off, too high in 12, which passes (rev-vdW-DF2 was 1.0 decades off, too high in 10, and passes). The 43 full layers' densities were 27% off, which misses. On metals the outcome was right for 42 of 43 molecules that react on heating, and 18 of 27 that leave whole, which misses. Another 5 of its slowest cases hadn't ended. No rate was checked for a precursor of Mo, Ru or Hf, on a native oxide, or for any precursor on a layer.", "definitions": "Energies are electronic ones, in eV, with no zero-point term. A binding energy, a top and a reaction energy count from the surface and the molecule apart, and are negative where they lie lower. A reaction's top is its highest saddle, or what stands in for one, and its products may lie higher still. Its barrier is that top above the whole molecule's bound state, as it's given. No barrier was searched between that state and the gas or a path's start, so the desorption barrier is taken as the binding's size. A reaction's values are those of the site where its path was followed, and its product may lie lower at another. A table of the fastest reaction's rates takes each method's own fastest at each temperature. A star marks what is bound to the surface, and ·H a molecule or ligand that has taken up a hydrogen.", "rates": {"about": "Rates are by transition-state theory, from each named method's energies on r²SCAN+rVV10's structures, with a value for each temperature. The spread is the range of the methods' logarithms. rev-vdW-DF2 and optB88-vdW are close kin, so their agreement shows little. Gases are ideal, with their translation, rigid rotation, symmetry number and spin. Calculated vibrations are r²SCAN+rVV10's harmonic ones, of the whole molecule and of the surface's light atoms that it engages. A small imaginary one counts as real, and any under 50 cm⁻¹ is raised to that. Estimated vibrations come from a rule of ours, which turns a gas's rigid motions into soft vibrations and is fitted to calculated ones, so their prefactors are only typical ones. On 919 calculated states, most of them outside that fit, it misses the free energy's thermal part by 12% on average (about 13-fold in a rate at 280 °C), and by far more with bulky ligands, so it's shifted to match a like calculated state where there is one. Every site is taken to cover 0.2 nm², to match the calculated one, to ignore its neighbours and to trap each molecule that strikes it while it's empty. Desorption follows from that by detailed balance. “At once” marks a constant over kT/h, about 10¹³ s⁻¹, where this theory fails and no spread is given. A reaction's rate is how fast an unreacted site is converted for good, if that were its only reaction. A product can fall back until its by-product leaves, or until a further step uses it up, which is assumed to take a second. Only the time that a site spends unreacted is counted, so a rate can exceed that step's. The rate includes the wait for a molecule, so it can't exceed the collisions, and methods that all reach that limit may still differ on the barrier. Tunnelling, other conformers and a weakly bound molecule's free gliding are left out, so the spread isn't the whole error. These are single steps on an ideal face, and not rates of growth.", "celsius": [400, 500, 600], "pressures_Pa": {"precursor": 10}}, "surfaces": {"bare Si": {"is": "bare Si(100), with buckled dimers (p(2×2))", "note": "The p(2×2) buckling stands in for the real face's closely related c(4×2).", "slab's_band_edges_from_the_vacuum_eV": {"r²SCAN+rVV10": {"highest_filled": -5.35, "lowest_empty": -4.9}, "HSE06-D3(BJ)": {"highest_filled": -5.51, "lowest_empty": -4.7}}}, "HfO₂": {"is": "amorphous HfO₂ with 6.7 OH per nm²", "note": "This is one patch of 1.2 nm² of one glass, whose sites differ from each other and from other patches'.", "slab's_band_edges_from_the_vacuum_eV": {"r²SCAN+rVV10": {"highest_filled": -5.69, "lowest_empty": -1.4}, "HSE06-D3(BJ)": {"highest_filled": -6.39, "lowest_empty": -1.07}}}}, "precursor_on_the_clean_surfaces": {"bare Si": {"cell": "1.18 nm², 72 atoms before the gas, 2×2 k-points and 510 eV", "doubts": ["Scissions were searched for within a row of dimers. One across the trough between two rows is given only if a pose fell that way, and its top might be lower, as one molecule's was by 0.25 eV."], "whole_molecule": {"held_by": "1 bond between its As and the face's Si", "shortest_distances_Å": {"its As to the face's Si": 2.42}, "binding_energy_eV": {"r²SCAN+rVV10": -1.0, "rev-vdW-DF2": -0.85, "optB88-vdW": -0.87, "HSE06-D3(BJ)": -1.19, "spread": "0.34 eV (34%)"}, "vibrations": "calculated", "desorption": {"log10_prefactor_per_second_at_500_C": 15.1, "log10_rate_constant_per_second": {"r²SCAN+rVV10": [8.9, 9.7, 10.3], "rev-vdW-DF2": [10.0, 10.7, 11.2], "optB88-vdW": [9.8, 10.5, 11.0], "HSE06-D3(BJ)": [7.4, 8.4, 9.2], "spread": [2.3, 2.0]}}}, "fastest_reaction_by_r²SCAN+rVV10_at_500_C": {"equation": "AsH₃ → AsH₂* + H*", "doubts": ["Some of these results are doubtful; see the notes after them."], "sort": "scission of its As–H bond", "lengths_at_its_top_Å": {"As–H, parting": 1.71, "As–Si, forming": 2.38, "H–Si, forming": 1.98}, "barrier_eV": {"r²SCAN+rVV10": 0.25, "rev-vdW-DF2": 0.25, "optB88-vdW": 0.27, "HSE06-D3(BJ)": 0.31, "spread": "0.06 eV (24%)"}, "top_eV": {"r²SCAN+rVV10": -0.75, "rev-vdW-DF2": -0.6, "optB88-vdW": -0.6, "HSE06-D3(BJ)": -0.88, "spread": "0.28 eV (37%)"}, "vibrations": "calculated", "log10_prefactor_per_second_at_500_C": 12.6, "notes_on_the_results": {"doubts": ["By r²SCAN+rVV10 at 500 °C its product mostly falls back, so its rate rests on the assumed further step, and would be higher if that is quicker.", "Its reaction energy is that of a lower form of the product, to which no way was calculated."]}}}, "HfO₂": {"cell": "1.19 nm², 105 atoms before the gas, 1×1 k-points and 540 eV", "whole_molecule": {"held_by": "1 bond between its As and the face's Hf", "shortest_distances_Å": {"its As to the face's Hf": 3.15}, "bader_charge_of_the_bound_molecule_e": 0.04, "binding_energy_eV": {"r²SCAN+rVV10": -0.53, "rev-vdW-DF2": -0.43, "optB88-vdW": -0.54, "HSE06-D3(BJ)": -0.68, "ωB97M-V": -0.59, "spread": "0.25 eV (47%)"}, "vibrations": "calculated", "desorption": {"log10_prefactor_per_second_at_500_C": 14.3, "log10_rate_constant_per_second": {"r²SCAN+rVV10": [11.6, 11.9, 12.2], "rev-vdW-DF2": [12.4, 12.6, 12.8], "optB88-vdW": [11.5, 11.9, 12.2], "HSE06-D3(BJ)": [10.4, 10.9, 11.3], "ωB97M-V": [11.2, 11.6, 11.9], "spread": [2.0, 1.7, 1.5]}}}, "fastest_reaction_by_r²SCAN+rVV10_at_500_C": {"equation": "O–H* + AsH₃ → O–AsH₂* + H₂", "sort": "exchange of its H with the face's O–H", "lengths_at_its_top_Å": {"O–H, parting": 0.99, "As–H, parting": 1.98, "H–H, forming": 1.63, "As–O, forming": 1.96}, "barrier_eV": {"r²SCAN+rVV10": 2.37, "rev-vdW-DF2": 2.22, "optB88-vdW": 2.28, "HSE06-D3(BJ)": 2.43, "ωB97M-V": 2.59, "spread": "0.37 eV (16%)"}, "top_eV": {"r²SCAN+rVV10": 1.84, "rev-vdW-DF2": 1.8, "optB88-vdW": 1.74, "HSE06-D3(BJ)": 1.74, "ωB97M-V": 2.01, "spread": "0.27 eV (15%)"}, "reaction_energy_with_the_by_product_in_the_gas_eV": {"r²SCAN+rVV10": 0.41, "rev-vdW-DF2": 0.41, "optB88-vdW": 0.3, "HSE06-D3(BJ)": 0.39, "ωB97M-V": 0.46, "spread": "0.16 eV (39%)"}, "desorption_barrier_of_the_by_product_eV": {"r²SCAN+rVV10": 0.11, "rev-vdW-DF2": 0.08, "optB88-vdW": 0.11, "HSE06-D3(BJ)": 0.13, "ωB97M-V": 0.12, "spread": "0.05 eV (45%)"}, "vibrations": "calculated and estimated", "log10_prefactor_per_second_at_500_C": 11.8, "notes_on_the_results": {"doubts": ["A path with a saddle 0.19 eV lower was passed over, for its poorer product or its other stages."]}}, "other_reactions": [{"equation": "AsH₃ → AsH₂* + H*, with the H going to the face's O", "r²SCAN+rVV10": {"top_eV": 0.22}, "notes_on_the_results": {"doubts": ["At 500 °C its product mostly falls back."]}}, {"equation": "AsH₃ → AsH₂* + H*", "r²SCAN+rVV10": {"top_eV": 1.46}, "notes_on_the_results": {"doubts": ["At 500 °C its product mostly falls back."]}}]}}, "comparison": {"about": "These are calculated steps on ideal slabs, and no forecast of whether or where a film grows, even where the methods agree. A rule that we built on such steps called 22 of 50 published cases of selective deposition rightly (44%), where always saying “no selectivity” gets 25. What follows comes from the same states as the rates above. The precursor's uptake is how often an empty site gains it for at least a second. Where the bound molecule stays that long, every collision is assumed to count, less any that a calculated saddle before that state turns back. Otherwise it's the collisions times the chance of its likeliest reaction that leaves its central atom there. It has a range where a product can fall back or carry that atom off, or where the whole molecule, if it ignored its neighbours, would fill most sites but leaves within a second, as the further step that uses that state up takes a second or no time. Where r²SCAN+rVV10 has a by-product leave within that second, its calculated exit is the further step, and gives no range.", "log10_of_the_precursor's_uptake_on_bare Si_over_that_on_HfO₂": {"r²SCAN+rVV10": ["4.9 to 17.0", "3.7 to 14.3", "1.9 to 13.7"], "rev-vdW-DF2": ["4.2 to 16.7", "2.0 to 14.8", "0.3 to 13.3"], "optB88-vdW": ["4.9 to 15.4", "2.6 to 14.5", "0.9 to 13.0"], "HSE06-D3(BJ)": ["4.1 to 16.3", "3.2 to 13.8", "1.4 to 13.2"], "spread": [1.6, 1.7, 1.6]}, "at_500_C": "By r²SCAN+rVV10, on bare Si the precursor is taken up by reacting (AsH₃ → AsH₂* + H*), at about 10^3 s⁻¹. On HfO₂ the precursor is taken up by reacting (O–H* + AsH₃ → O–AsH₂* + H₂), at under 10^-10 s⁻¹, or at about 10^0 s⁻¹ if the product of another path (AsH₃ → AsH₂* + H*, with the H going to the face's O), which can fall back, is used up at once. On HfO₂ that reaction may have an easier way than the one that is given, so the rate may be too low. Its calculated uptake is at least tenfold faster on bare Si by all 4 methods."}, "run_times": {"about": "Measured hours of all the calculations that this pair draws on, most of which other records share. A card is a GPU.", "programs": ["dft", "dft", "PET-MAD-S 1.6.0", "simple-dftd3 1.7"], "r²SCAN+rVV10": {"core_hours": 80.98}, "rev-vdW-DF2": {"core_hours": 7.85}, "optB88-vdW": {"core_hours": 6.86}, "HSE06-D3(BJ)": {"core_hours": 39.8, "card_hours": 0.01}, "ωB97M-V": {"core_hours": 66.22, "card_hours": 0.01}, "searches, and other runs": {"core_hours": 92.29, "card_hours": 0.08}}}